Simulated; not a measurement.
{"formula": "La2YSbO7", "space_group": "Imma", "property": "band gap under pressure", "method": {"name": "r²SCAN, from cells of slightly less and more volume with the shape and atoms relaxed, at 0 K", "program": "dft", "known_error": "In our tests of r²SCAN on nine mostly stiff crystals without moments, the gap's dE/d ln V was on average 1.0 eV from the measured one and its dE/dP 7 meV per GPa, though a soft crystal's error per GPa can be many times that."}, "notes": ["The slopes leave out spin–orbit coupling, which can change them.", "The remaining notes are on the crystal's structure and ground state.", "The gap in r²SCAN is typically 20 to 30% too narrow, by our tests."], "structure": {"cell": {"a": 7.644, "b": 7.741, "c": 10.881}, "sites": [["La", "4a", 0, 0, 0], ["La", "4c", 0.25, 0.25, 0.25], ["Y", "4d", 0.25, 0.25, 0.75], ["Sb", "4b", 0, 0, 0.5], ["O", "4e", 0, 0.25, 0.1296], ["O", "4e", 0, 0.25, 0.4436], ["O", "4e", 0, 0.25, 0.857], ["O", "16j", 0.1899, 0.0252, 0.6231]], "relaxed_in": "r²SCAN", "starting_structure": "a guess, made by putting other elements into another crystal's structure, and relaxing or resizing it with learned potentials"}, "values": {"gap_slope_with_pressure_meV_per_GPa": 37.4, "gap_slope_with_log_volume_eV": -5.81, "least_direct_gap_slope_with_log_volume_eV": -5.4, "hydrostatic_bulk_modulus_GPa": 155}, "ground_state": {"method": "r²SCAN", "program": "dft", "energy_above_hull_meV_per_atom": 0, "band_gap_eV": 3.54, "band_gap_with_spin_orbit_eV": 3.55, "magnetic_order": "none"}, "notes_on_the_results": {"notes": ["With 2% less and more volume (steps of 0.02 in ln V), and the shape and atoms relaxed, the pressure changes by +3.23 and −2.97 GPa, which is a bulk modulus of 155 GPa. Each 1% of volume changes a by 0.42%, b by 0.26% and c by 0.33%.", "The r²SCAN gap changes by +116 meV when squeezed and by −117 meV when stretched, so dE/d ln V is −5.81 eV and dE/dP is 37.4 meV per GPa.", "The least direct gap changes by +108 meV when squeezed and by −108 meV when stretched, so its dE/d ln V is −5.40 eV and its dE/dP is 34.8 meV per GPa."]}, "run_times": {"this_property": ["r²SCAN relaxation in a fixed cell, 6 runs (22 atoms, 5×5×5 k-mesh): from 11 s (2 steps) to 20 s (3 steps) on 16 vCPUs (AMD EPYC), summing to 88 s.", "r²SCAN single point with band energies, 3 runs (22 atoms, 3×3×3 k-mesh, bands at 38 k-points): 10 to 11 s each on 16 vCPUs (AMD EPYC), summing to 31 s.", "Together these used 32 vCPU-minutes."]}}